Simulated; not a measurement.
{"formula": "CdZnSe2", "space_group": "I-42d", "property": "infrared spectrum", "method": {"name": "r²SCAN+rVV10, from the harmonic vibrations at Γ and the Born charges, with the response to a field in r²SCAN", "program": "dft", "known_error": "In our tests of r²SCAN on 200 measured infrared and Raman lines of 41 crystals, half of the frequencies were within 1.6% and nine in ten within 7%, soft ones worst, but no intensity was compared with a measurement."}, "notes": ["By symmetry, the optical modes are A1 + 3B1, seen in Raman spectra alone; 3B2 + 6E, seen in both Raman and infrared spectra; and 2A2, seen in neither.", "Only a few kinds of bond are examined in naming a mode's motion, so it may also stretch others.", "The lines are at their harmonic, transverse frequencies. Stability away from Γ wasn't calculated. Intensities are areas, averaged over directions and for a mole of the formula as it's written. A relative one has the largest as 100, and is null where symmetry forbids the line. Brackets give the direction of the field that is absorbed. Only the main shares of the kinetic energy are given.", "The remaining notes are on the crystal's structure and ground state.", "The gap in r²SCAN+rVV10 is typically 20 to 30% too narrow, by our tests."], "caution": "Some of these results are doubtful; see the notes after them.", "structure": {"cell": {"a": 5.895, "c": 11.604}, "sites": [["Cd", "4a", 0, 0, 0], ["Zn", "4b", 0, 0, 0.5], ["Se", "8d", 0.278, 0.25, 0.125]], "relaxed_in": "r²SCAN+rVV10", "starting_structure": "a calculated one from the Alexandria database"}, "values": {"infrared_active_lines": 9, "strongest_line_cm-1": 198, "its_intensity_km_per_mol": 189, "total_intensity_km_per_mol": 665, "highest_polar_longitudinal_frequency_cm-1": 240, "lines": [{"frequency_cm-1": 49, "symmetry": "E (⊥ c)", "relative_intensity": 0, "raman_active": true, "kinetic_energy": "Cd 58%, Se 31%"}, {"frequency_cm-1": 62, "symmetry": "B1", "relative_intensity": null, "raman_active": true, "kinetic_energy": "Cd 58%, Se 23%, Zn 19%"}, {"frequency_cm-1": 63, "symmetry": "B2 (∥ c)", "relative_intensity": 0, "raman_active": true, "kinetic_energy": "Cd 39%, Zn 33%, Se 27%"}, {"frequency_cm-1": 79, "symmetry": "E (⊥ c)", "relative_intensity": 0, "raman_active": true, "kinetic_energy": "Zn 46%, Se 34%, Cd 20%"}, {"frequency_cm-1": 153, "symmetry": "E (⊥ c)", "relative_intensity": 20, "raman_active": true, "kinetic_energy": "Cd 52%, Zn 36%"}, {"frequency_cm-1": 170, "symmetry": "B1", "relative_intensity": null, "raman_active": true, "kinetic_energy": "Zn 46%, Cd 39%, Se 15%"}, {"frequency_cm-1": 173, "symmetry": "A2", "relative_intensity": null, "raman_active": false, "kinetic_energy": "Se 100%"}, {"frequency_cm-1": 176, "symmetry": "A1", "relative_intensity": null, "raman_active": true, "kinetic_energy": "Se 100%"}, {"frequency_cm-1": 177, "symmetry": "B2 (∥ c)", "relative_intensity": 83, "raman_active": true, "kinetic_energy": "Se 63%, Cd 26%"}, {"frequency_cm-1": 184, "symmetry": "E (⊥ c)", "relative_intensity": 93, "raman_active": true, "kinetic_energy": "Se 62%, Cd 30%"}, {"frequency_cm-1": 190, "symmetry": "A2", "relative_intensity": null, "raman_active": false, "kinetic_energy": "Se 100%", "motion": "stretches Zn–Se"}, {"frequency_cm-1": 198, "symmetry": "E (⊥ c)", "relative_intensity": 100, "raman_active": true, "kinetic_energy": "Se 51%, Zn 43%", "motion": "stretches Zn–Se"}, {"frequency_cm-1": 211, "symmetry": "E (⊥ c)", "relative_intensity": 21, "raman_active": true, "kinetic_energy": "Se 63%, Zn 36%", "motion": "stretches Zn–Se"}, {"frequency_cm-1": 214, "symmetry": "B1", "relative_intensity": null, "raman_active": true, "kinetic_energy": "Se 62%, Zn 36%", "motion": "stretches Zn–Se"}, {"frequency_cm-1": 220, "symmetry": "B2 (∥ c)", "relative_intensity": 33, "raman_active": true, "kinetic_energy": "Se 63%, Zn 36%", "motion": "stretches Zn–Se"}]}, "ground_state": {"method": "r²SCAN+rVV10", "program": "dft", "energy_above_hull_meV_per_atom": 4, "magnetic_order": "none"}, "notes_on_the_results": {"notes": ["The second strongest line, at 184 cm⁻¹, is 93% as strong as the strongest, so a small error could make them change places.", "The Born charges, as means over directions and each element's atoms, are 2.21 for Cd, 2.09 for Zn and −2.15 for Se."]}, "run_times": {"this_property": ["r²SCAN+rVV10 finite-difference Γ-point phonons with their ground state (8 atoms, 147 k-points): 49 s on 16 vCPUs (AMD EPYC).", "r²SCAN DFPT permittivity and Born charges with their ground state (8 atoms, 147 k-points, further k-points of its own for the field's response): 32 s on 16 vCPUs (AMD EPYC).", "Together these used 22 vCPU-minutes."]}}